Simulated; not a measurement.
{"formula": "OsB2", "space_group": "Pmmn", "property": "relaxed structure and ground state", "method": {"name": "optB86b-vdW", "program": "VASP 6.6.1", "in_general": "The crystal is relaxed with density functional theory in VASP, a plane-wave PAW code, using optB86b-vdW, a nonlocal van der Waals functional, with spin. DFT starts from a learned potential's guess (PET-MAD or PET-OMat) where that lies near the starting structure, and from the starting structure too where the guess goes far. A few collinear magnetic orders are tried wherever a moment survives, and the relaxation keeps the starting symmetry unless such an order lowers it. All this is at 0 K, for perfectly ordered crystals, without zero-point energy, spin–orbit coupling or a Hubbard U. VASP gives the energies, forces and stresses, and our own optimiser moves the atoms and the cell, with the stress corrected for the finite cutoff."}, "structure": {"origin_choice": 2, "cell": {"a": 2.879, "b": 4.692, "c": 4.089}, "sites": [["Os", "2a", 0.25, 0.25, 0.1543], ["B", "4e", 0.25, 0.0562, 0.6388]], "relaxed_in": "optB86b-vdW", "starting_structure": "a measured one from the Crystallography Open Database", "before_relaxation": {"space_group": "Pmmn", "origin_choice": 2, "cell": {"a": 2.872, "b": 4.684, "c": 4.076}, "sites": [["Os", "2a", 0.25, 0.25, 0.1535], ["B", "4e", 0.25, 0.058, 0.632]]}}, "values": {"volume_Å3_per_atom": 9.21, "density_g_per_cm3": 12.74, "formation_energy_eV_per_atom": -0.199, "band_gap_eV": 0.0, "magnetic_order": "none"}, "measured": ["Measured at an unlisted temperature: a = 2.872 Å, b = 4.684 Å and c = 4.076 Å (Acta Chemica Scandinavica, 1963; COD 1510804). The relaxed volume is 0.7% larger. In the measured cell, the relaxed fractional coordinates put every atom within 0.03 Å of its measured place."], "notes_on_the_results": {"notes": ["Relaxed OsB₂: space group Pmmn, 6 atoms in the primitive cell, 9.21 Å³ per atom, 12.74 g/cm³", "Neighbours: Os has 8 B (2 at 2.18, 4 at 2.20 and 2 at 2.30 Å) and 6 Os (2 at 2.88 and 4 at 3.03 Å). B has 3 B (1 at 1.82 and 2 at 1.91 Å) and 4 Os (1 at 2.18, 2 at 2.20 and 1 at 2.30 Å).", "Formation energy: −0.199 eV per atom, from hcp Os (space group P6_3/mmc) and α-rhombohedral B (space group R-3m).", "Magnetism: no moments. No lower state came from starting with parallel spins.", "Band gap (optB86b-vdW): none, so it is a metal. The density of states at the Fermi level, averaged over about 0.1 eV, is 0.20 per eV per atom."]}, "run_times": {"this_calculation": ["VASP, optB86b-vdW single point, 4 runs (6 atoms): from 19 s (90 k-points, spin-polarised, light settings) to 39 s (784 k-points) on 16 vCPUs, summing to 1.8 min.", "The learned potential PET-OMat, finite-difference Hessian to precondition DFT's relaxation, 2 runs (6 atoms): 9 s each on 4 vCPUs (AMD EPYC).", "VASP, optB86b-vdW relaxation, 2 runs (6 atoms): 77 s (784 k-points, 3 steps) and 85 s (350 k-points, 4 steps) on 16 vCPUs (AMD EPYC).", "VASP, optB86b-vdW single point with band energies (6 atoms, 756 k-points, bands at 345 k-points): 49 s on 16 vCPUs (Intel Xeon).", "Together these used 87 vCPU-minutes."]}}